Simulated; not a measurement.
{"property": "core-level binding energies and their shifts (XPS)", "surface": "Si(100)-(2×1), with one F on each dimer atom", "species": "Ta(NMe2)5 (pentakis(dimethylamido)tantalum), after a reaction on the surface. It is split into C8H24FN4Ta (with F from the slab, with no bond to the surface) and C2H6N (bonded to the surface's Si). Within the adsorbate 1 Ta–N bond opened. Within the slab 1 Si–F bond opened.", "structure_from": "r²SCAN+rVV10 in our DFT code relaxed it, after a search with a learned potential. That search was for the whole adsorbate and met this product on the way, so other products may lie lower, and the barrier to it wasn't calculated. In that functional it lies at -1.61 eV from the clean slab and the free adsorbate.", "series": ["Core levels of the products of the adsorption of compounds of Ta on Si(100)-(2×1), with one F on each dimer atom, changing the ligands", "Core levels of the products of the adsorption of Ta(NMe2)5 on Si(100), changing how the surface is ended"], "slab": "The slab was cut from the bulk crystal, with 7 atomic layers and an H-capped back. The lowest 2 layers and their H are held. Here its cell has 56 Si, 46 H, 8 F, Ta, 10 C and 5 N in all, on 1.18 nm², which makes 0.85 of the added species per nm².", "definition": "A binding energy is the energy that takes one electron out of that atom's core shell, with the other electrons relaxed and the nuclei held, as in the main line of an X-ray photoelectron spectrum (XPS). It counts from the clean face's vacuum level, with the substrate's own lines held where they are on the clean face, as spectra are aligned in practice. A measured spectrum counts from the sample's Fermi level, and so lies several eV lower, so it's the distances between the lines here, the substrate's included, that compare with one. A shift is this line less the other, so that a positive one is a higher binding energy. Its initial-state part is the change in the depth of the shell's Kohn–Sham level without a hole, and its final-state part is the rest, which is negative where the hole is better screened. Satellites, multiplets and vibrations are left out.", "method": "Plane-wave PAW DFT in VASP 6.6.1, in r²SCAN, HSE06 and PBEsol, all on that one structure, with a cutoff of 450 eV, real-space projectors, Gaussian smearing of 0.05 eV, a shifted 2×2 mesh, and the Coulomb kernel cut off across the vacuum. The PAW files are Si_GW, H, F, Ta_pv, C and N_GW. Each energy is the difference of two self-consistent total energies, with and without the hole (ΔSCF). The hole is spherical and has no spin, and the rest of the core is frozen. The runs have no spin. The electron leaves the slab. Our own classical correction turns the thin slab, with a hole in every cell, into a thick solid with one hole. It treats the hole as a charge in a layered dielectric (after Komsa and Pasquarello, Phys. Rev. Lett. 110, 095505, 2013), whose permittivity is the slab's own answer to a field in r²SCAN. With a hole the bands' fillings are held, with few or no empty bands, so VASP's warnings of too few bands and of their order are expected. The energy is minimised until a step gains under 3 meV, or for at most 16 steps (twice, if those still gain over 30), in PBEsol from the ground state's orbitals, and then in each other functional from the last one's. That aims at the state which grows out of the ground state, though where the hole pulls an empty level down, electrons can drift into it. HSE06 took one point of that mesh, plus r²SCAN's change from there to the whole mesh. Charges are Bader's, from critic2, and count the hole's own. They're only a rough guide to a shift, since a hole makes its atom's basin swell, and the border between two atoms of one element moves easily. So a species' gain of Bader electrons overstates what the hole draws from the slab, most of all where its atom is bonded to the surface. A bond here is a distance within about 0.4 Å of the sum of two covalent radii.", "scale": "The calculation gives only differences, so each functional is made to match one measured line of each element, which no shift depends on: Ta 4f7/2 at 21.6 eV from the Fermi level in tantalum (as given by the X-Ray Data Booklet), with HSE06 made to match r²SCAN on TaCl5 gas instead; N 1s at 405.52 eV in NH3 gas (as given by Jana and Herbert, 2023); C 1s at 290.84 eV in CH4 gas (as given by Wang and Chong, 2025); Si 2p3/2 at 107.1 eV in SiH4 gas (our estimate from the 107.3 eV that Ozaki et al., 2016 give for Si 2p, which we take for the doublet's centre); F 1s at 694.31 eV in HF gas (as given by Beach, 1985). ", "known_errors": "Our lab check was on bare and ended faces of Si, Ge, diamond and SiC, small organic molecules on Si and Ge, and bare III–V faces. r²SCAN missed 31 measured shifts between two lines of one element in one sample by 0.12 eV on average, or 25% of their mean size (HSE06 by 0.12 eV and PBEsol by 0.14 eV), and by 0.6 at most, and had the right sign in 24 of the 25 of 0.2 eV or more. It missed 6 distances between lines of unlike elements by 0.17 eV on average, or 0.06% (HSE06 by 0.16 eV and PBEsol by 0.24 eV), and by 0.3 at most. In a change of those from one species or surface to another it missed by 0.23 eV, or 25% of the changes' mean size. That met our own marks. It had no case like this one, with such a species on this sort of substrate, so these values' errors may be larger. A transition metal's own line in a compound is less sure: r²SCAN missed 6 measured shifts of Ti, Cr, Fe and Co between gases by 0.45 eV on average, or 18% (HSE06 by 0.30 eV). The scale of Ta is set in a metallic crystal, and carries over to other materials less well. On such scales r²SCAN's binding energies of gases were off from measurements by -0.1 to +0.1 eV for Sn, -1.2 to -0.3 eV for Ti, -1.1 to -0.3 eV for Cr, +0.3 to +0.4 eV for Fe and +0.2 to +0.9 eV for Co (at most 0.3%), and no other element was tested. A distance between such a line and another element's has that error too, and shifts between like compounds should be surer. On the molecules by which we chose the PAW files, r²SCAN's shifts differed on average from those of all-electron PySCF, whose whole core relaxes, by 0.19 eV for Ta (6%; 3 molecules; 0.07 eV in the final-state part alone), 0.04 eV for N (1%; 8 molecules; 0.02 eV in the final-state part alone), 0.05 eV for C (1%; 10 molecules; 0.03 eV in the final-state part alone), 0.18 eV for Si (7%; 6 molecules; 0.11 eV in the final-state part alone) and 0.03 eV for F (3%; 8 molecules; 0.01 eV in the final-state part alone). In tests on a few insulators and semiconductors, a line moved by 0.03 eV on average and 0.16 at most with the holes twice as far apart, at the same coverage (21 holes, in PBEsol); by 0.03 eV on average and 0.10 at most with a thicker slab (9 holes, in PBEsol); by 0.01 eV on average and 0.08 at most with a finer k-mesh (15 holes, in PBEsol); by 0.03 eV on average and 0.13 at most with a cutoff of 600 eV and exact projectors (9 holes, in r²SCAN). No shift of a surface species from a free molecule was checked against measurements, and such a one also has the error of the face's vacuum level. The lines are for this coverage, and include the field of the species in the other cells. In three PBEsol tests outside metals, a quarter of the coverage moved a line by 0.14 to 0.37 eV, or 14 to 27% of the species' change to the vacuum level. A line also depends on its structure: bonds 0.02 Å shorter moved one molecule's Hf 4f by 0.22 eV.", "substrate": {"about": "Its own lines are of a hole on one atom near the clean slab's middle, which is only 6 Å under its outermost atoms, moved by their initial-state shifts to the mean of that element's atoms there.", "binding_energy_eV": {"Si 2p3/2": {"r²SCAN": 105.54, "HSE06": 105.72, "PBEsol": 105.63}}, "standard_deviation_of_those_atoms'_levels_in_r²SCAN_eV": {"Si": 0.11}, "electronic_permittivity_in_the_slab's_middle_in_r²SCAN": 11.5, "change_of_the_vacuum_level_from_the_clean_face's_in_r²SCAN_eV": -1.35}, "lines": [{"line": "Ta 4f7/2", "atom": "Ta1", "which_is": "Ta in C8H24N4Ta, bonded to 4 N, and to F of the surface", "atoms_like_it_with_itself": 1, "bond_lengths_ang": {"N": [1.97, 2.0, 2.03, 2.04], "surface F": [1.95]}, "height_over_the_clean_face's_outermost_heavy_atom_ang": 2.7, "binding_energy_eV": {"r²SCAN": 30.33, "HSE06": 30.3, "PBEsol": 29.8}, "shifts": [{"from": "free Ta(NMe2)5's Ta bonded to 5 N", "eV": {"r²SCAN": 0.95, "HSE06": 0.96, "PBEsol": 0.9}, "initial-state_part_in_r²SCAN_eV": 1.76, "final-state_part_in_r²SCAN_eV": -0.81}], "in_r²SCAN": {"bader_charge_without_and_with_the_hole_e": [2.62, 2.35], "species'_gain_of_bader_electrons_with_the_hole": 0.18, "correction_for_the_hole's_images_already_included_eV": 3.48}}, {"line": "N 1s", "atom": "N2", "which_is": "N in C2H6N, bonded to 2 C, and to Si of the surface", "atoms_like_it_with_itself": 1, "bond_lengths_ang": {"C": [1.45, 1.45], "surface Si": [1.71]}, "height_over_the_clean_face's_outermost_heavy_atom_ang": 0.2, "binding_energy_eV": {"r²SCAN": 404.03, "HSE06": 404.08, "PBEsol": 404.13}, "shifts": [{"from": "free Ta(NMe2)5's N bonded to 2 C and Ta (the mean of 5 such atoms, at 402.88 eV in r²SCAN, which lie from 402.74 to 403.32)", "eV": {"r²SCAN": 1.14, "HSE06": 1.14, "PBEsol": 1.07}, "initial-state_part_in_r²SCAN_eV": 2.31, "final-state_part_in_r²SCAN_eV": -1.17}], "in_r²SCAN": {"bader_charge_without_and_with_the_hole_e": [-1.57, -1.36], "species'_gain_of_bader_electrons_with_the_hole": 0.21, "correction_for_the_hole's_images_already_included_eV": 3.01}}, {"line": "C 1s", "atom": "C3", "which_is": "C in C2H6N, bonded to 3 H and N", "atoms_like_it_with_itself": 2, "bond_lengths_ang": {"H": [1.09, 1.1, 1.1], "N": [1.45]}, "height_over_the_clean_face's_outermost_heavy_atom_ang": 1.3, "binding_energy_eV": {"r²SCAN": 291.18, "HSE06": 291.21, "PBEsol": 291.09}, "shifts": [{"from": "free Ta(NMe2)5's C bonded to 3 H and N", "eV": {"r²SCAN": 0.51, "HSE06": 0.52, "PBEsol": 0.45}, "initial-state_part_in_r²SCAN_eV": 1.72, "final-state_part_in_r²SCAN_eV": -1.21}], "in_r²SCAN": {"bader_charge_without_and_with_the_hole_e": [0.4, -0.76], "species'_gain_of_bader_electrons_with_the_hole": 0.15, "range_of_the_like_atoms'_initial-state_shifts_from_this_one_eV": [0.0, 0.24], "correction_for_the_hole's_images_already_included_eV": 3.16}}, {"line": "N 1s", "atom": "N4", "which_is": "N in C8H24N4Ta, bonded to 2 C and Ta", "atoms_like_it_with_itself": 2, "bond_lengths_ang": {"C": [1.44, 1.45], "Ta": [2.04]}, "height_over_the_clean_face's_outermost_heavy_atom_ang": 3.1, "binding_energy_eV": {"r²SCAN": 403.13, "HSE06": 403.17, "PBEsol": 403.28}, "shifts": [{"from": "free Ta(NMe2)5's N bonded to 2 C and Ta (the mean of 5 such atoms, at 402.88 eV in r²SCAN, which lie from 402.74 to 403.32)", "eV": {"r²SCAN": 0.24, "HSE06": 0.23, "PBEsol": 0.23}, "initial-state_part_in_r²SCAN_eV": 1.22, "final-state_part_in_r²SCAN_eV": -0.98}], "in_r²SCAN": {"bader_charge_without_and_with_the_hole_e": [-1.24, -1.19], "species'_gain_of_bader_electrons_with_the_hole": 0.12, "correction_for_the_hole's_images_already_included_eV": 3.49}}, {"line": "N 1s", "atom": "N5", "which_is": "N in C8H24N4Ta, bonded to 2 C and Ta", "atoms_like_it_with_itself": 2, "bond_lengths_ang": {"C": [1.45, 1.45], "Ta": [2.0]}, "height_over_the_clean_face's_outermost_heavy_atom_ang": 4.4, "binding_energy_eV": {"r²SCAN": 403.67, "HSE06": 403.74, "PBEsol": 403.81}, "shifts": [{"from": "free Ta(NMe2)5's N bonded to 2 C and Ta (the mean of 5 such atoms, at 402.88 eV in r²SCAN, which lie from 402.74 to 403.32)", "eV": {"r²SCAN": 0.79, "HSE06": 0.79, "PBEsol": 0.75}, "initial-state_part_in_r²SCAN_eV": 1.61, "final-state_part_in_r²SCAN_eV": -0.82}], "in_r²SCAN": {"bader_charge_without_and_with_the_hole_e": [-1.26, -1.19], "species'_gain_of_bader_electrons_with_the_hole": 0.13, "range_of_the_like_atoms'_initial-state_shifts_from_this_one_eV": [0.0, 0.17], "correction_for_the_hole's_images_already_included_eV": 3.61}}, {"line": "C 1s", "atom": "C6", "which_is": "C in C8H24N4Ta, bonded to 3 H and N", "atoms_like_it_with_itself": 8, "bond_lengths_ang": {"H": [1.09, 1.1, 1.1], "N": [1.45]}, "height_over_the_clean_face's_outermost_heavy_atom_ang": 4.3, "binding_energy_eV": {"r²SCAN": 291.05, "HSE06": 291.07, "PBEsol": 291.0}, "shifts": [{"from": "free Ta(NMe2)5's C bonded to 3 H and N", "eV": {"r²SCAN": 0.38, "HSE06": 0.38, "PBEsol": 0.35}, "initial-state_part_in_r²SCAN_eV": 1.23, "final-state_part_in_r²SCAN_eV": -0.85}], "in_r²SCAN": {"bader_charge_without_and_with_the_hole_e": [0.36, -0.74], "species'_gain_of_bader_electrons_with_the_hole": 0.11, "range_of_the_like_atoms'_initial-state_shifts_from_this_one_eV": [-0.26, 0.3], "correction_for_the_hole's_images_already_included_eV": 3.61}}, {"line": "Si 2p3/2", "atom": "Si7", "which_is": "surface Si bonded to 3 Si, and to N of the species", "atoms_like_it_with_itself": 1, "bond_lengths_ang": {"Si": [2.38, 2.39, 2.41], "species N": [1.71]}, "height_over_the_clean_face's_outermost_heavy_atom_ang": -1.4, "doubt": "Its energy was slow to settle, probably as electrons drifted into a level that the hole pulls down. So every functional's value may include some or all of that transfer, and a measured line may be split, or lie higher. ", "binding_energy_eV": {"r²SCAN": 106.14, "HSE06": 106.35, "PBEsol": 106.2}, "shifts": [{"from": "the substrate's own line", "eV": {"r²SCAN": 0.6, "HSE06": 0.63, "PBEsol": 0.56}, "initial-state_part_in_r²SCAN_eV": 0.13, "final-state_part_in_r²SCAN_eV": 0.47}], "in_r²SCAN": {"bader_charge_without_and_with_the_hole_e": [1.06, -0.21], "correction_for_the_hole's_images_already_included_eV": 3.06}}, {"line": "F 1s", "atom": "F8", "which_is": "surface F bonded to Ta of the species", "atoms_like_it_with_itself": 1, "bond_lengths_ang": {"species Ta": [1.95]}, "height_over_the_clean_face's_outermost_heavy_atom_ang": 0.9, "binding_energy_eV": {"r²SCAN": 689.8, "HSE06": 689.73, "PBEsol": 689.73}, "in_r²SCAN": {"bader_charge_without_and_with_the_hole_e": [-0.72, 0.0], "correction_for_the_hole's_images_already_included_eV": 3.27}}], "agreement_of_the_functionals": {"shifts_whose_sign_they_agree_on": 7, "shifts_whose_sign_they_disagree_on": 0, "their_mean_span": "0.05 eV, or 8% of the shifts' mean size"}, "clean_face's_top_atoms'_binding_energies_in_r²SCAN_eV": ["F bonded to Si, 0.0 Å deep: 691.65", "Si bonded to F and 3 Si, 1.5 Å deep: 106.64", "Si bonded to 4 Si, 2.7 Å deep: 105.44"], "structure": {"about": "In Å, with z along the outward normal. The atoms with lines are numbered, and the rest of the species and the slab's nearest atoms follow.", "cell_ang": [[10.872, 0.0, 0.0], [0.0, 10.872, 0.0], [0.0, 0.0, 27.0]], "atoms": ["Ta1 0.00 0.00 0.00", "N2 -0.28 3.84 -2.52", "C3 0.67 3.76 -1.42", "N4 -1.70 1.07 0.36", "N5 0.76 0.72 1.70", "C6 -2.39 0.82 1.62", "Si7 0.06 3.29 -4.11", "F8 -0.20 0.78 -1.78", "C -0.05 -2.97 0.78", "N -0.76 -1.80 0.29", "C -2.14 -2.13 -0.04", "H -0.10 -3.79 0.05", "H 1.00 -2.74 0.97", "H -0.51 -3.33 1.72", "H -2.66 -1.26 -0.44", "H -2.68 -2.48 0.85", "H -2.18 -2.92 -0.79", "C 3.15 -0.04 -0.16", "N 1.87 -0.65 -0.46", "C 2.06 -1.71 -1.43", "H 3.81 -0.75 0.38", "H 3.02 0.84 0.47", "H 3.68 0.25 -1.07", "H 1.15 -2.29 -1.57", "H 2.85 -2.40 -1.11", "H 2.37 -1.31 -2.41", "C -2.30 2.20 -0.30", "H -1.81 2.38 -1.26", "H -2.21 3.11 0.32", "H -3.37 2.05 -0.48", "H -2.37 1.70 2.27", "H -1.95 -0.01 2.16", "H -3.45 0.59 1.43", "C 1.63 -0.04 2.58", "C 0.54 2.05 2.24", "H 1.86 -1.01 2.16", "H 1.15 -0.18 3.56", "H 2.58 0.48 2.76", "H 1.47 2.63 2.27", "H -0.18 2.60 1.64", "H 0.16 2.00 3.28", "C -1.23 4.92 -2.40", "H -2.01 4.83 -3.16", "H -1.72 4.89 -1.42", "H -0.76 5.92 -2.51", "H 1.35 2.93 -1.56", "H 1.26 4.69 -1.33", "H 0.13 3.61 -0.49", "F -0.76 -1.73 -2.75", "F 2.38 1.21 -2.78", "Si -1.77 2.40 -5.34", "Si 0.91 5.07 -5.46", "Si 1.77 1.59 -4.22", "F 2.30 6.39 -2.75", "F -3.43 6.77 -2.70", "F -3.23 0.84 -2.73", "F -5.78 9.16 -2.74", "Si -3.75 7.07 -4.26", "Si -1.03 -1.16 -4.23", "Si -4.63 5.22 -5.42", "Si 0.81 -0.23 -5.37", "Si -2.73 0.56 -4.22", "Si 2.70 6.01 -4.27", "Si -0.50 1.09 -6.85", "Si 2.23 3.82 -6.93"]}, "run_times": ["the ground state of a slab in VASP, in PBEsol and then r²SCAN, with its answer to a field (126 atoms): 629 s on 16 vCPUs (Intel Xeon).", "the ground state of a slab in VASP, in PBEsol and then r²SCAN and then HSE06 (126 atoms): 879 s on 16 vCPUs (Intel Xeon).", "a core hole of a slab in VASP, in PBEsol and then r²SCAN, 8 runs (126 atoms): 298 to 565 s each on 16 vCPUs (AMD EPYC, Intel Xeon).", "a core hole of a slab in VASP, in PBEsol and then r²SCAN and then HSE06, 8 runs (126 atoms): 464 to 932 s each on 16 vCPUs (AMD EPYC, Intel Xeon)."]}